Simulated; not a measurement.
{"formula": "Hg4SeS3", "space_group": "Pmn2_1", "property": "electric field gradients and quadrupole couplings", "method": {"name": "r²SCAN+rVV10", "program": "dft", "known_error": "These runs use's own PAW data, which differ from the ground state's."}, "notes": ["The gradients are for atoms at rest. Vzz is the tensor's principal value of largest size. A coupling is the size of eQVzz/h, for the isotope's tabulated quadrupole moment Q (Stone, IAEA, INDC(NDS)-0833, 2021). A site's number counts its element's sites in the structure's order.", "Spin–orbit coupling is left out, which can move the gradients at and beside Hg. In our tests it moved some heavy elements' by next to nothing, and Bi's in Bi₂Se₃ by over half."], "caution": "Some of these results are doubtful; see the notes after them.", "values": {"sites": {"Hg1": {"Vzz_1e21_V_per_m2": 4.6, "asymmetry": 0.64, "Vzz_axis": "towards a neighbouring Se", "isotope": "201Hg", "quadrupole_coupling_size_MHz": 43.1, "highest_NQR_line_MHz": 22.9}, "Hg2": {"Vzz_1e21_V_per_m2": 3.03, "asymmetry": 0.89, "Vzz_axis": "towards a neighbouring Se", "isotope": "201Hg", "quadrupole_coupling_size_MHz": 28.4, "highest_NQR_line_MHz": 15.9}, "Hg3": {"Vzz_1e21_V_per_m2": 2.65, "asymmetry": 0.41, "Vzz_axis": "towards a neighbouring Se", "isotope": "201Hg", "quadrupole_coupling_size_MHz": 24.8, "highest_NQR_line_MHz": 12.7}, "Se": {"Vzz_1e21_V_per_m2": 0.77, "asymmetry": 0.13}, "S1": {"Vzz_1e21_V_per_m2": -0.81, "asymmetry": 0.85, "isotope": "33S", "quadrupole_coupling_size_MHz": 1.35, "highest_NQR_line_MHz": 0.753}, "S2": {"Vzz_1e21_V_per_m2": -0.49, "asymmetry": 0.85, "isotope": "33S", "quadrupole_coupling_size_MHz": 0.826, "highest_NQR_line_MHz": 0.46}}}, "structure": {"cell": {"a": 8.417, "b": 7.297, "c": 6.884}, "sites": [["Hg", "2a", 0, 0.1611, 0], ["Hg", "2a", 0, 0.8212, 0.4847], ["Hg", "4b", 0.2442, 0.6625, 0.9818], ["Se", "2a", 0, 0.1648, 0.6124], ["S", "2a", 0, 0.8288, 0.1124], ["S", "4b", 0.2486, 0.3342, 0.1105]], "relaxed_in": "r²SCAN+rVV10", "starting_structure": "a calculated one from the Alexandria database"}, "ground_state": {"method": "r²SCAN+rVV10", "program": "dft", "energy_above_hull_meV_per_atom": 42, "magnetic_order": "none"}, "notes_on_the_results": {"notes": ["At Se, S1 and S2, a coarser mesh of k-points may change the gradient by up to a quarter, or by 0.04 × 10²¹ V/m² where it is small.", "We haven't compared a gradient at Hg1, Hg2 and Hg3 with measurement, so the known error doesn't cover it.", "Where the asymmetry is near 1, Vzz's sign and axis say little.", "The remaining notes are on the crystal's structure and ground state.", "The ground state's bands, in r²SCAN+rVV10, touch or overlap only slightly, and that functional can close a real gap."]}, "run_times": {"this_property": ["r²SCAN+rVV10 single point with electric field gradients (16 atoms, 480 k-points): 1.8 min on 4 vCPUs (Intel Xeon).", "r²SCAN+rVV10 single point with electric field gradients on a coarser k-mesh as a check (16 atoms, 200 k-points): 52 s on 4 vCPUs (Intel Xeon).", "Together these used 11 vCPU-minutes."]}}